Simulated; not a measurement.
{"formula": "Sr2ScAlO5", "space_group": "Cmc2_1", "property": "Bader charges", "method": {"name": "r²SCAN, with Bader's analysis of the density", "program": "our DFT code", "known_error": "In our tests on over 100 crystals, our DFT code's and VASP's mean charges of an element differed by 0.01 e in the median, and by about 0.3 e at most, in perchlorates, where our DFT code's match a calculation with all the electrons."}, "notes": ["Sites are numbered by element in the order of the structure's list, and are given only where an element's atoms differ by 0.05 e or more.", "A Bader charge is not an oxidation state: in a salt it's usually smaller, and in an alloy it also counts how the atoms share the space.", "Our own script averages the atoms' charges, and gives any maximum of the density on a bond between two like atoms of a non-metal or metalloid to those atoms.", "The remaining notes are on the crystal's structure and ground state.", "The gap in r²SCAN is typically 20 to 30% too narrow, by our tests."], "structure": {"cell": {"a": 3.256, "b": 14.034, "c": 10.625}, "sites": [["Sr", "4a", 0, 0.1043, 0], ["Sr", "4a", 0, 0.138, 0.3547], ["Sc", "4a", 0, 0.2118, 0.6444], ["Al", "4a", 0, 0.4481, 0.2375], ["O", "4a", 0, 0.0438, 0.6618], ["O", "4a", 0, 0.288, 0.0178], ["O", "4a", 0, 0.3224, 0.2747], ["O", "4a", 0, 0.3506, 0.67], ["O", "4a", 0, 0.497, 0.8839]], "relaxed_in": "r²SCAN", "starting_structure": "a calculated one from the Alexandria database"}, "values": {"mean_charges_e": {"Sr": 1.59, "Sc": 2.03, "Al": 2.54, "O": -1.55}, "charges_of_unlike_sites_e": {"O1": -1.69, "O2": -1.44, "O3": -1.57, "O4": -1.43, "O5": -1.61}, "mean_basin_volumes_Å3": {"Sr": 16.0, "Sc": 8.6, "Al": 3.7, "O": 15.4}}, "ground_state": {"method": "r²SCAN", "program": "our DFT code", "energy_above_hull_meV_per_atom": 78, "magnetic_order": "none"}, "notes_on_the_results": {"notes": ["The remaining notes are on the crystal's structure and ground state.", "The crystal lies 78 meV per atom above another structure of this formula, one built by analogy with a form of Sr₂ScGaO₅, in space group Ima2."]}, "run_times": {"this_property": ["Our DFT code, r²SCAN single point with Bader charges (18 atoms, 180 k-points): 48 s on 4 vCPUs (Intel Xeon)."]}}